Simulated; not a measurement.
{"formula": "Cu2O(AsO4)", "space_group": "Pc", "property": "orbital make-up of the electronic states", "method": {"name": "r²SCAN, with Löwdin's projections of the states", "program": "our DFT code", "known_error": "In our tests on 61 crystals, our DFT code and VASP agreed within 0.05 eV on a centre and 1 point on a share nine times in ten, but another choice of orbitals often changes a share by 10 to 60% of itself, and typically moves a centre by 0.1 eV, or by 0.3 for an early metal's d and 0.7 for a metal's p."}, "notes": ["Our DFT code projects the states on free atoms' orbitals, made orthogonal by Löwdin's method, and our own script averages over energy, so counts and shares are approximate.", "A shell's centre is the mean energy of the middle 80% of its filled states, over all its element's atoms, and its marks are the means around their 10% and 90% points. Its count includes its share of the bonds, so a formally empty shell has one too.", "What a shell has below the lowest energy that is counted, as in the 2s bands of N, O and F, is left out, so its count can be short.", "Energies are from the valence-band top, and states are counted down to −12 eV, or −17 for As 4s. A shell may have gaps between its marks, so its centre is a mean and needn't be a level. Weight in a distant band can pull a mark far out, and the centre too.", "The shares of the highest filled and the lowest empty state are means over any states that are degenerate with them. Those within 0.3 eV can differ, since a flatter band nearby can outweigh that state.", "The rest of the states lies in shells that aren't named, such as most elements' outer s, or in no orbital, as between the atoms. Most metals' empty p shells aren't projected on, so their neighbours' counts and shares take in part of that weight.", "The remaining notes are on the crystal's structure and ground state.", "r²SCAN can choose the wrong magnetic order, or give one to a crystal that really has none."], "caution": "The crystal's structure or ground state is in some doubt; see the notes after the results.", "values": {"filled_shells": {"Cu 3d": {"electrons_per_atom": 9.1, "centre_eV": -2.81, "lower_mark_eV": -5.4, "upper_mark_eV": -0.9}, "As 4s": {"electrons_per_atom": 0.5, "centre_eV": -9.78, "lower_mark_eV": -10.2, "upper_mark_eV": -6.5}, "As 4p": {"electrons_per_atom": 1.2, "centre_eV": -5.9, "lower_mark_eV": -7.3, "upper_mark_eV": -2.6}, "O 2p": {"electrons_per_atom": 5.0, "centre_eV": -3.81, "lower_mark_eV": -7.1, "upper_mark_eV": -1.0}}, "shares_within_0.3_eV_of_the_valence_band_top_percent": {"O 2p": 49, "Cu 3d": 47, "As 4p": 1, "the rest": 4}, "shares_within_0.3_eV_of_the_conduction_band_bottom_percent": {"Cu 3d": 52, "O 2p": 44, "As 4p": 1, "the rest": 4}, "shares_of_the_highest_filled_state_percent": {"O 2p": 51, "Cu 3d": 45, "As 4p": 1, "the rest": 3}, "shares_of_the_lowest_empty_state_percent": {"Cu 3d": 54, "O 2p": 41, "As 4p": 1, "the rest": 4}}, "structure": {"cell": {"a": 5.791, "b": 8.441, "c": 9.88, "beta": 125.33}, "sites": [["Cu", "2a", 0, 0.1374, 0], ["Cu", "2a", 0.064, 0.2587, 0.3542], ["Cu", "2a", 0.5583, 0.247, 0.3574], ["Cu", "2a", 0.6396, 0.358, 0.7089], ["As", "2a", 0.0337, 0.4937, 0.0958], ["As", "2a", 0.5883, 0.0013, 0.6139], ["O", "2a", 0.1888, 0.1825, 0.2233], ["O", "2a", 0.2392, 0.0382, 0.5249], ["O", "2a", 0.382, 0.4782, 0.1844], ["O", "2a", 0.444, 0.3243, 0.4836], ["O", "2a", 0.6669, 0.0095, 0.9778], ["O", "2a", 0.6743, 0.1747, 0.2218], ["O", "2a", 0.797, 0.1442, 0.7584], ["O", "2a", 0.8416, 0.3527, 0.948], ["O", "2a", 0.9347, 0.3251, 0.4979], ["O", "2a", 0.9447, 0.4778, 0.2318]], "relaxed_in": "r²SCAN", "starting_structure": "a calculated one from the Materials Project"}, "ground_state": {"method": "r²SCAN", "program": "our DFT code", "energy_above_hull_meV_per_atom": 36, "magnetic_order": "antiferromagnetic"}, "notes_on_the_results": {"notes": ["The remaining notes are on the crystal's structure and ground state.", "The crystal's relaxation began in space group P2_1/c with 32 atoms in the primitive cell, and didn't keep that symmetry.", "Without a U, the gap in r²SCAN of a compound with moments on an open d shell can be several times too narrow."]}, "run_times": {"this_property": ["Our DFT code, r²SCAN single point with density of states (32 atoms, 150 k-points, 490-point k-mesh for the density of states, spin-polarised): 22 min on 16 vCPUs (AMD EPYC)."]}}